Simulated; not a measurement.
{"property": "formation energy and charge levels of a defect in a 2D semiconductor or insulator", "host": "monolayer MoS₂ (2H) under 2% biaxial tension", "formula": "MoS2", "defect": "an adatom of Ti", "symbol": "Ti_ad", "series": ["Adatoms on monolayer MoS₂ under 2% biaxial tension, with what is put in changing", "Ti_ad in monolayer MoS₂, with the biaxial strain changing"], "method": "Plane-wave PAW DFT in our DFT code, on a free-standing monolayer that repeats only in its plane, with no symmetry and no vibrations. r²SCAN+rVV10 made 132 rough relaxations in a cell of 48 sites at one k-point, from different sites, remade bonds, random moves and net spins, and from the lowest neutral shapes among 120 relaxations in the learned potential PET-MAD and in another. r²SCAN+rVV10 relaxed the lowest few at each charge in the main cell of 108 sites at Γ, and HSE06, which has no dispersion here, relaxed the lowest few of those, and each charge's shape at the next. r²SCAN+rVV10 also tried HSE06's lowest. rev-vdW-DF2 relaxed only r²SCAN+rVV10's lowest, or failing that HSE06's. Each of these three functionals has its own lattice, which is strained and held. Forces were brought under 0.025 eV/Å. The charges from −2 to +2 were tried. The screened hybrid is a single point on HSE06's structure. It is r²SCAN with a share of exact exchange that follows the sheet's calculated screening, from 6% at short range to 100% at long range. Spin–orbit coupling is only in the values that name it, which are single points with any moment along the normal. Each listed charge's lowest state in the main cell was tested by our DFT code's search for lower electronic states. A charged cell is corrected to a lone defect by our own form of the dielectric-slab correction (after Komsa and others, Phys. Rev. X 4, 031044), with r²SCAN+rVV10's static polarisabilities and the far atoms' potentials.", "lab_check_and_known_error": "This kind missed its lab check for levels, sites and ionisation energies, and passed it for the type of doping. The levels were measured by tunnelling in Mo and W dichalcogenides on substrates, while these sheets are free, and are themselves uncertain by 0.1 to 0.35 eV. With spin–orbit shifts added, HSE06's one-electron levels missed 21 measured depths by 0.30 eV on average (14% of the gap, against a mark of 10%), mostly by being shallower, and ordered 87% of clearly different pairs rightly. Its charge transition levels missed 12 by 0.29 eV (15%), the screened hybrid's by 0.27 (14%), and both ordered only 55% rightly. HSE06 had the measured type of doping in 24 of 26 cases, and the site, shape or spin in 10 of 14, some of them measured on thicker crystals, and two hosts' ionisation energies missed by 3% on average. Before doubtful measurements were set aside those were 25 of 29, 10 of 15 and, for three hosts, 6%. No formation energy was checked against a measurement. In r²SCAN+rVV10, and mostly in Mo and W dichalcogenides, a cell about twice as large moved formation energies and levels by 0.02 eV on average (under 1% of the mean energy or gap), though a shallow carrier's can move by 0.2. In that functional VASP repeated 49 formation energies to 0.02 eV on average (0.7% of their mean size), and 99 levels to under 0.01 eV (0.3% of the gap). In 59 cases from across this kind, a search with three times the starts found an HSE06 state that was over 0.1 eV lower (4% of a typical gap) at 10 of 195 charges, by up to 0.85 eV, though at none in a Mo or W dichalcogenide.", "definitions": "A defect counts as named while its guests stay near their sites and no other atom leaves its own by most of a bond. Other defects of the same atoms, such as swaps, weren't searched in full. Charge transition levels are thermodynamic, between the lowest shapes and spins found at each charge, and include the weakly screened energy of charging a sheet in vacuum. Of the band gaps, only the screened hybrid's and G₀W₀'s have that energy too, so a level just beyond another method's edge (a negative depth) can be inside a free sheet's gap. The screened hybrid's depths can be a few tenths of an eV too large, as its gap is mostly wider than G₀W₀'s and lacks spin–orbit coupling. A substrate or a dielectric would narrow the gap, and make donors and acceptors shallower. A carrier spreads over the cell if its mean weight on the outer half of the atoms is over 60% of that on all. A charge that is only such a carrier isn't counted, and a method that doesn't hold a charge has no value for its levels. A defect that is positive at mid-gap acts as a donor, and one that is negative as an acceptor, while a neutral one may still be a deep trap. There two charges are given where a level lies within 0.1 eV, and a neutral defect's spread carrier counts as given up. The screening length is 2π times the in-plane polarisability. One-electron levels are Kohn–Sham eigenvalues above that method's valence band, aligned by the far atoms with no charge correction. They're among the ten bands on either side of the last filled one, less those that spread over the cell. Without spin or spin–orbit coupling each holds two electrons. HSE06's solid reservoirs have r²SCAN+rVV10's cells, which are scaled to its own minimum unless they hold layers, chains or molecules. In a limit that is rich in one of the host's elements, the monolayer sets the other's, and no further compound is considered. A method in which the monolayer is unstable against its elements has no such limits. Heights count from the bent sheet, and nearest atoms are in Å from the defect's middle, with z along the normal. Moments are Hirshfeld's. A small v is a vacancy.", "notes": ["In HSE06 and r²SCAN+rVV10 neutral Ti_ad is metastable, since the same atoms are lower as another defect, which is described at the end. No barrier between them was calculated, and no other neutral value is of that form.", "Ti_ad(-1) has opposed moments in HSE06, which favours them, so it may be a broken-symmetry stand-in for the true spin state. Its largest moment is 1.0 μB there, and 0.7 in r²SCAN+rVV10.", "In HSE06 the level to the charge -2 lies well inside the conduction band, and isn't listed."], "host_values": {"lattice_constants_Å": {"HSE06": [3.213], "r²SCAN+rVV10": [3.236], "rev-vdW-DF2": [3.233]}, "bonds_in_HSE06_Å": {"Mo–S": [2.4]}, "band_gap_eV": {"HSE06": 1.75, "screened hybrid": 2.24, "r²SCAN+rVV10": 1.29, "rev-vdW-DF2": 1.31, "r²SCAN+rVV10 with spin–orbit coupling": 1.29}, "valence_band_from_the_vacuum_eV": {"HSE06": -6.28, "screened hybrid": -6.51, "r²SCAN+rVV10": -6.02, "rev-vdW-DF2": -6.06, "r²SCAN+rVV10 with spin–orbit coupling": -6.01}, "static_screening_length_in_r²SCAN+rVV10_Å": 43.9, "formation_energy_eV_per_formula_unit": {"HSE06": -2.88, "r²SCAN+rVV10": -2.74, "rev-vdW-DF2": -2.64}}, "formation_energy_when_neutral_eV": {"caution": "Some of these results are doubtful; see the notes after them.", "from hcp Ti": {"HSE06": 1.99, "r²SCAN+rVV10": 2.17, "rev-vdW-DF2": 2.53}, "notes_on_the_results": {"caution": ["At the charge 0 the same atoms were 0.4 eV lower as another defect, in HSE06, which isn't counted."]}}, "energy_released_as_the_free_neutral_atom_joins_the_sheet_eV": {"HSE06": 2.1, "r²SCAN+rVV10": 2.71, "rev-vdW-DF2": 2.88}, "charge_with_the_Fermi_level_at_mid_gap": {"HSE06": "+1", "screened hybrid": "+1", "r²SCAN+rVV10": "+1", "rev-vdW-DF2": "+1"}, "charges_stable_within_the_gap": {"HSE06": [2, 1, 0], "screened hybrid": [2, 1, 0]}, "charge_transition_levels": [{"transition": "(+2/+1)", "from_the_vacuum_eV": {"HSE06": -5.9, "screened hybrid": -6.0, "r²SCAN+rVV10": -6.08, "rev-vdW-DF2": -6.2, "r²SCAN+rVV10 with spin–orbit coupling": -6.08}, "above_the_valence_band_eV": {"HSE06": 0.38, "screened hybrid": 0.51, "r²SCAN+rVV10": -0.07, "rev-vdW-DF2": -0.14, "r²SCAN+rVV10 with spin–orbit coupling": -0.07}, "below_the_conduction_band_eV": {"HSE06": 1.37, "screened hybrid": 1.73, "r²SCAN+rVV10": 1.36, "rev-vdW-DF2": 1.45, "r²SCAN+rVV10 with spin–orbit coupling": 1.36}}, {"transition": "(+1/0)", "caution": "Some of these results are doubtful; see the notes after them.", "from_the_vacuum_eV": {"HSE06": -5.03, "screened hybrid": -5.06, "r²SCAN+rVV10": -5.16, "rev-vdW-DF2": -5.29, "r²SCAN+rVV10 with spin–orbit coupling": -5.16}, "above_the_valence_band_eV": {"HSE06": 1.25, "screened hybrid": 1.45, "r²SCAN+rVV10": 0.85, "rev-vdW-DF2": 0.77, "r²SCAN+rVV10 with spin–orbit coupling": 0.85}, "below_the_conduction_band_eV": {"HSE06": 0.51, "screened hybrid": 0.79, "r²SCAN+rVV10": 0.44, "rev-vdW-DF2": 0.54, "r²SCAN+rVV10 with spin–orbit coupling": 0.44}, "notes_on_the_results": {"caution": ["At the charge 0 the same atoms were 0.4 eV lower as another defect, in HSE06, which isn't counted."]}}, {"transition": "(0/-1)", "caution": "Some of these results are doubtful; see the notes after them.", "from_the_vacuum_eV": {"HSE06": -4.02, "screened hybrid": -4.1, "r²SCAN+rVV10": -4.26, "rev-vdW-DF2": -4.56, "r²SCAN+rVV10 with spin–orbit coupling": -4.26}, "above_the_valence_band_eV": {"HSE06": 2.26, "screened hybrid": 2.41, "r²SCAN+rVV10": 1.75, "rev-vdW-DF2": 1.49, "r²SCAN+rVV10 with spin–orbit coupling": 1.75}, "below_the_conduction_band_eV": {"HSE06": -0.51, "screened hybrid": -0.17, "r²SCAN+rVV10": -0.46, "rev-vdW-DF2": -0.18, "r²SCAN+rVV10 with spin–orbit coupling": -0.46}, "notes_on_the_results": {"caution": ["At the charge -1 the carrier is lower when spread over the cell in HSE06 and r²SCAN+rVV10, where a higher state that holds it is counted. At the charge 0 the same atoms were 0.4 eV lower as another defect, in HSE06, which isn't counted."]}}], "agreement_of_the_methods": "HSE06, r²SCAN+rVV10 and rev-vdW-DF2 agree on the sign of the formation energy from the elements, and span 0.54 eV, or 21% of the largest. HSE06, screened hybrid, r²SCAN+rVV10 and rev-vdW-DF2 agree on its charge at mid-gap. From the vacuum, the 4 functionals' (+2/+1) levels span 0.30 eV, or 17% of HSE06's gap. From the vacuum, the 4 functionals' (+1/0) levels span 0.26 eV, or 15% of HSE06's gap. From the vacuum, the 4 functionals' (0/-1) levels span 0.54 eV, or 31% of HSE06's gap.", "states": [{"charge": 2, "method": "HSE06", "net_spin_μB": 2, "structure": "One Ti lies 1.54 Å beyond the sheet's outer plane of atoms, in line with a site of Mo along the normal, with 3 S at 2.44 Å and 1 Mo at 3.07 Å.", "largest_moments_μB": ["Ti 1.82"], "Bader_charges_e": ["Ti +1.44"], "one_electron_levels_in_the_gap_eV": {"HSE06": ["1.54: up, empty, 64% on Mo, 24% on S, 12% on Ti", "1.75 (×2): up, empty, 37% on Mo, 35% on Ti, 28% on S", "1.59: down, empty, 79% on Mo, 19% on S"], "r²SCAN+rVV10 with spin–orbit coupling": ["0.94: empty", "1.04 (×2): empty", "1.11: empty", "1.28: empty"]}, "charge_correction_eV": 3.47, "nearest_atoms": ["Ti 0.00 0.00 3.10", "S 0.00 1.89 1.56", "S 1.64 -0.95 1.56", "S -1.64 -0.95 1.56", "Mo 0.00 0.00 0.04"]}, {"charge": 1, "method": "HSE06", "net_spin_μB": 3, "structure": "One Ti lies 1.49 Å beyond the sheet's outer plane of atoms, in line with a site of Mo along the normal, with 3 S at 2.43 Å and 1 Mo at 2.98 Å.", "largest_moments_μB": ["Ti 1.96", "Mo 0.20", "Mo 0.07", "Mo 0.07", "Mo 0.07", "Mo 0.07", "Mo 0.07"], "Bader_charges_e": ["Ti +1.33"], "one_electron_levels_in_the_gap_eV": {"HSE06": ["1.23: up, filled, 58% on Mo, 27% on S, 16% on Ti"], "r²SCAN+rVV10 with spin–orbit coupling": ["0.25 (×2): filled", "0.95: filled"]}, "charge_correction_eV": 0.99, "nearest_atoms": ["Ti 0.00 0.00 3.07", "S 0.00 1.92 1.58", "S 1.67 -0.96 1.58", "S -1.66 -0.96 1.58", "Mo 0.00 0.00 0.09"], "next_states_found": [{"higher_by_eV": {"HSE06": 0.09}, "net_spin_μB": 1, "structure": "One Ti lies 1.48 Å beyond the sheet's outer plane of atoms, in line with a site of Mo along the normal, with 3 S at 2.43 Å and 1 Mo at 3.00 Å. Its moments are opposed (a broken-symmetry state), so this isn't a true gap between multiplets."}, {"higher_by_eV": {"HSE06": 0.23}, "net_spin_μB": 3, "structure": "One Ti lies 1.13 Å beyond the sheet's outer plane of atoms, in a hollow, with 3 S at 2.29 Å and 3 Mo at 3.20 Å."}]}, {"charge": 0, "method": "HSE06", "net_spin_μB": 4, "structure": "One Ti lies 1.43 Å beyond the sheet's outer plane of atoms, in line with a site of Mo along the normal, with 3 S at 2.37 and 2.40 (×2) Å and 1 Mo at 2.97 Å.", "largest_moments_μB": ["Ti 2.02", "Mo 0.74", "Mo 0.13", "Mo 0.12", "S 0.11", "Mo 0.10", "S 0.09"], "Bader_charges_e": ["Ti +1.26"], "one_electron_levels_in_the_gap_eV": {"HSE06": ["0.06: up, filled, 69% on Ti, 16% on Mo, 15% on S", "1.21: up, filled, 45% on Mo, 30% on S, 25% on Ti", "1.38: up, filled, 72% on Mo, 23% on S, 5% on Ti"], "r²SCAN+rVV10 with spin–orbit coupling": ["0.40: filled", "0.54: filled", "1.00: filled", "1.14: filled"]}, "nearest_atoms": ["Ti 0.00 0.00 2.99", "S -1.67 -0.97 1.62", "S 0.09 1.92 1.55", "S 1.71 -0.89 1.55", "Mo 0.02 0.00 0.02"], "next_states_found": [{"higher_by_eV": {"HSE06": 0.25}, "net_spin_μB": 4, "structure": "One Ti lies 1.09 Å beyond the sheet's outer plane of atoms, in a hollow, with 3 S at 2.28 Å and 3 Mo at 3.18 Å."}, {"higher_by_eV": {"HSE06": 0.28}, "net_spin_μB": 2, "structure": "One Ti lies 1.10 Å beyond the sheet's outer plane of atoms, in a hollow, with 3 S at 2.28 Å and 3 Mo at 3.19 Å."}]}, {"charge": -1, "method": "HSE06", "net_spin_μB": 1, "structure": "One Ti lies 0.81 Å beyond the sheet's outer plane of atoms, in line with a site of Mo along the normal, with 3 S at 2.22 and 2.32 (×2) Å and 1 Mo at 2.56 Å. Of the host's atoms, these have drawn apart: Mo–S from 2.40 to 3.53 Å.", "largest_moments_μB": ["Ti 0.98", "Mo -0.44", "Mo 0.17", "Mo 0.17", "Mo 0.16", "Mo 0.15", "Mo -0.13"], "Bader_charges_e": ["Ti +1.38"], "one_electron_levels_in_the_gap_eV": {"HSE06": ["0.15: up, filled, 50% on Mo, 37% on S, 13% on Ti", "0.88: up, filled, 39% on Ti, 34% on Mo, 27% on S", "1.12: up, filled, 59% on Mo, 28% on S, 12% on Ti", "0.19: down, filled, 56% on Mo, 37% on S, 7% on Ti", "1.14: down, filled, 64% on Mo, 29% on S, 7% on Ti"], "r²SCAN+rVV10 with spin–orbit coupling": ["0.15: filled", "0.21: filled", "0.96: filled", "1.00 (×2): filled"]}, "charge_correction_eV": 0.61, "nearest_atoms": ["Ti 0.00 0.00 2.44", "S 1.89 -1.10 2.02", "S -0.23 2.17 1.64", "S -1.99 -0.89 1.65", "Mo -0.59 0.34 -0.03"], "next_states_found": [{"higher_by_eV": {"HSE06": 0.08}, "net_spin_μB": 1, "structure": "One Ti lies 0.37 Å beyond the sheet's outer plane of atoms, in a hollow, with 3 S at 2.27 (×2) and 2.38 Å and 5 Mo at 2.38, 3.48 (×2) and 3.76 (×2) Å. Of the host's atoms, these have drawn apart: Mo–S from 2.40 to 3.47 Å and Mo–S from 2.40 to 3.48 Å. The sheet bends by 0.2 Å across the cell."}]}], "lowest_neutral_shapes_of_the_search": [{"method": "r²SCAN+rVV10, roughly, in the small cell", "above_the_lowest_eV": 0.0, "net_spin_μB": 4, "structure": "One Ti lies 1.41 Å beyond the sheet's outer plane of atoms, in line with a site of Mo along the normal, with 3 S at 2.35 and 2.38 (×2) Å and 1 Mo at 2.94 Å."}, {"method": "r²SCAN+rVV10, roughly, in the small cell", "above_the_lowest_eV": 0.04, "net_spin_μB": 0, "structure": "One Ti lies 1.02 Å beyond the sheet's outer plane of atoms, in a hollow, with 3 S at 2.20 Å and 3 Mo at 3.16 Å."}, {"method": "r²SCAN+rVV10, roughly, in the small cell", "above_the_lowest_eV": 0.14, "net_spin_μB": 2, "structure": "One Ti lies 0.91 Å beyond the sheet's outer plane of atoms, in a hollow, with 3 S at 2.22 and 2.33 (×2) Å and 1 Mo at 2.61 Å. Of the host's atoms, these have drawn apart: Mo–S from 2.42 to 3.40 Å."}, {"method": "r²SCAN+rVV10, roughly, in the small cell", "above_the_lowest_eV": 0.17, "net_spin_μB": 0, "structure": "One Ti lies 0.27 Å beyond the sheet's outer plane of atoms, in a hollow, with 3 S at 2.26 (×2) and 2.36 Å and 5 Mo at 2.34, 3.33 (×2) and 3.75 (×2) Å. Of the host's atoms, these have drawn apart: Mo–S from 2.42 to 3.49 Å (×2)."}], "the_same_neutral_atoms_as_another_defect": {"lower_by_eV": {"HSE06": 0.39, "r²SCAN+rVV10": 0.5}, "method": "HSE06", "net_spin_μB": 0, "structure": "One S lies 1.31 Å outwards and 0.96 Å sideways from a site of S, with 1 Ti at 2.12 Å and 1 Mo at 2.76 Å. From it, that site's other neighbours are 2 Mo at 3.92 Å. One Ti lies 0.43 Å outwards and 0.96 Å sideways from a site of S, with 3 S at 2.12 and 2.48 (×2) Å and 4 Mo at 2.63 (×2), 3.26 and 3.42 Å."}, "run_times": ["r²SCAN+rVV10 single point in our DFT code (48 atoms): 21 s on 4 vCPUs (Intel Xeon).", "r²SCAN+rVV10 rough relaxations of the search, up to eight in turn, in our DFT code, 22 runs (49 atoms): 60 to 4,089 s each on 4 vCPUs (AMD EPYC, AMD EPYC 9755).", "relaxations with a learned potential, and not DFT (49 atoms): 9 s on one shared H100.", "relaxations with the learned potential PET-MAD, and not DFT (49 atoms): 109 s on 16 vCPUs (AMD EPYC).", "r²SCAN+rVV10 single point in our DFT code, 7 runs (108 to 109 atoms): 36 to 196 s each on 16 vCPUs (AMD EPYC 9755, Intel Xeon).", "r²SCAN+rVV10 relaxation in our DFT code, 20 runs (109 atoms): 92 to 434 s each on 16 vCPUs (AMD EPYC 9755, Intel Xeon, Intel Xeon 6975P-C, Intel Xeon Platinum 8488C).", "HSE06 single point in our DFT code (108 atoms): 9 s on one H200.", "HSE06 relaxation in our DFT code, 19 runs (109 atoms): 14 to 38 s each on one H100.", "r²SCAN+rVV10 search for a lower electronic state in our DFT code, 9 runs (109 atoms): 228 to 3,292 s each on 16 vCPUs (AMD EPYC 9755, Intel Xeon Platinum 8488C).", "HSE06 search for a lower electronic state in our DFT code, 7 runs (109 atoms): 32 to 112 s each on one H100.", "screened hybrid single point in our DFT code (108 atoms): 485 s on 16 vCPUs (AMD EPYC).", "screened hybrid single point with a search for a lower electronic state in our DFT code, 5 runs (109 atoms): 38 to 117 s each on one H100.", "rev-vdW-DF2 single point in our DFT code (108 atoms): 69 s on 16 vCPUs (Intel Xeon).", "rev-vdW-DF2 relaxation with a search for a lower electronic state in our DFT code, 5 runs (109 atoms): 100 to 374 s each on 16 vCPUs (AMD EPYC 9755, Intel Xeon Platinum 8488C).", "r²SCAN+rVV10 spin–orbit single point in our DFT code (108 atoms): 188 s on 32 vCPUs (Intel Xeon).", "r²SCAN+rVV10 spin–orbit single point with a search for a lower electronic state in our DFT code, 5 runs (109 atoms): 17 to 46 s each on one H100."]}